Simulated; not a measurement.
{"formula": "K3PdH5", "space_group": "P4/mbm", "property": "infrared spectrum", "method": {"name": "r²SCAN, from the harmonic vibrations at Γ and the Born charges", "program": "dft", "known_error": "In our tests of r²SCAN on 200 measured infrared and Raman lines of 41 crystals, half of the frequencies were within 1.6% and nine in ten within 7%, soft ones worst, but no intensity was compared with a measurement."}, "notes": ["By symmetry, the optical modes are 3A1g + 2B1g + 3B2g + 4Eg, seen in Raman spectra alone; 5A2u + 10Eu, seen in infrared spectra alone; and 3A1u + 2A2g + 4B1u + B2u, seen in neither.", "Only a few kinds of bond are examined in naming a mode's motion, so it may also stretch others.", "The lines are at their harmonic, transverse frequencies. Stability away from Γ wasn't calculated. Intensities are areas, averaged over directions and for a mole of the formula as it's written. A relative one has the largest as 100, and is null where symmetry forbids the line. Brackets give the direction of the field that is absorbed. Only the main shares of the kinetic energy are given.", "The remaining notes are on the crystal's structure and ground state.", "The gap in r²SCAN is typically 20 to 30% too narrow, by our tests."], "caution": "Some of these results are doubtful; see the notes after them.", "structure": {"cell": {"a": 7.347, "c": 5.788}, "sites": [["K", "2a", 0, 0, 0], ["K", "4h", 0.1833, 0.6833, 0.5], ["Pd", "2d", 0, 0.5, 0], ["H", "2b", 0, 0, 0.5], ["H", "8k", 0.3869, 0.8869, 0.1987]], "relaxed_in": "r²SCAN", "starting_structure": "a measured one, of the deuterated compound, from the Crystallography Open Database"}, "values": {"infrared_active_lines": 15, "strongest_line_cm-1": 1554, "its_intensity_km_per_mol": 2166, "total_intensity_km_per_mol": 8097, "highest_polar_longitudinal_frequency_cm-1": 1630, "lines": [{"frequency_cm-1": 64, "symmetry": "B1u", "relative_intensity": null, "raman_active": false, "kinetic_energy": "Pd 66%, K 31%", "motion": "shifts PdH₄ groups"}, {"frequency_cm-1": 65, "symmetry": "Eu (⊥ c)", "relative_intensity": 3, "raman_active": false, "kinetic_energy": "K 81%, Pd 18%"}, {"frequency_cm-1": 71, "symmetry": "Eu (⊥ c)", "relative_intensity": 0, "raman_active": false, "kinetic_energy": "K 77%, Pd 22%"}, {"frequency_cm-1": 78, "symmetry": "Eu (⊥ c)", "relative_intensity": 2, "raman_active": false, "kinetic_energy": "Pd 69%, K 28%", "motion": "shifts PdH₄ groups"}, {"frequency_cm-1": 91, "symmetry": "Eg", "relative_intensity": null, "raman_active": true, "kinetic_energy": "K 97%"}, {"frequency_cm-1": 102, "symmetry": "A2u (∥ c)", "relative_intensity": 3, "raman_active": false, "kinetic_energy": "K 61%, Pd 38%"}, {"frequency_cm-1": 103, "symmetry": "A1u", "relative_intensity": null, "raman_active": false, "kinetic_energy": "K 100%"}, {"frequency_cm-1": 108, "symmetry": "B1g", "relative_intensity": null, "raman_active": true, "kinetic_energy": "K 99%"}, {"frequency_cm-1": 109, "symmetry": "B1u", "relative_intensity": null, "raman_active": false, "kinetic_energy": "K 69%, Pd 31%"}, {"frequency_cm-1": 111, "symmetry": "Eu (⊥ c)", "relative_intensity": 3, "raman_active": false, "kinetic_energy": "K 66%, Pd 33%"}, {"frequency_cm-1": 114, "symmetry": "A1g", "relative_intensity": null, "raman_active": true, "kinetic_energy": "K 100%"}, {"frequency_cm-1": 135, "symmetry": "A2u (∥ c)", "relative_intensity": 2, "raman_active": false, "kinetic_energy": "K 88%"}, {"frequency_cm-1": 139, "symmetry": "Eu (⊥ c)", "relative_intensity": 2, "raman_active": false, "kinetic_energy": "K 95%"}, {"frequency_cm-1": 152, "symmetry": "A2g", "relative_intensity": null, "raman_active": false, "kinetic_energy": "K 100%"}, {"frequency_cm-1": 158, "symmetry": "B2g", "relative_intensity": null, "raman_active": true, "kinetic_energy": "K 100%"}, {"frequency_cm-1": 288, "symmetry": "Eg", "relative_intensity": null, "raman_active": true, "kinetic_energy": "H 100%", "motion": "turns PdH₄ groups"}, {"frequency_cm-1": 315, "symmetry": "Eg", "relative_intensity": null, "raman_active": true, "kinetic_energy": "H 97%", "motion": "turns PdH₄ groups"}, {"frequency_cm-1": 333, "symmetry": "B1g", "relative_intensity": null, "raman_active": true, "kinetic_energy": "H 99%", "motion": "turns PdH₄ groups"}, {"frequency_cm-1": 375, "symmetry": "A2g", "relative_intensity": null, "raman_active": false, "kinetic_energy": "H 100%", "motion": "turns PdH₄ groups"}, {"frequency_cm-1": 480, "symmetry": "A2u (∥ c)", "relative_intensity": 60, "raman_active": false, "kinetic_energy": "H 100%"}, {"frequency_cm-1": 486, "symmetry": "A1u", "relative_intensity": null, "raman_active": false, "kinetic_energy": "H 100%"}, {"frequency_cm-1": 695, "symmetry": "Eu (⊥ c)", "relative_intensity": 93, "raman_active": false, "kinetic_energy": "H 99%"}, {"frequency_cm-1": 722, "symmetry": "Eu (⊥ c)", "relative_intensity": 14, "raman_active": false, "kinetic_energy": "H 99%"}, {"frequency_cm-1": 755, "symmetry": "B2u", "relative_intensity": null, "raman_active": false, "kinetic_energy": "H 100%", "motion": "bends PdH₄ groups"}, {"frequency_cm-1": 756, "symmetry": "Eu (⊥ c)", "relative_intensity": 0, "raman_active": false, "kinetic_energy": "H 98%", "motion": "bends PdH₄ groups"}, {"frequency_cm-1": 758, "symmetry": "A1u", "relative_intensity": null, "raman_active": false, "kinetic_energy": "H 100%", "motion": "bends PdH₄ groups"}, {"frequency_cm-1": 761, "symmetry": "B1u", "relative_intensity": null, "raman_active": false, "kinetic_energy": "H 99%", "motion": "bends PdH₄ groups"}, {"frequency_cm-1": 764, "symmetry": "A2u (∥ c)", "relative_intensity": 0, "raman_active": false, "kinetic_energy": "H 99%", "motion": "bends PdH₄ groups"}, {"frequency_cm-1": 775, "symmetry": "B2g", "relative_intensity": null, "raman_active": true, "kinetic_energy": "H 100%", "motion": "bends PdH₄ groups"}, {"frequency_cm-1": 776, "symmetry": "A1g", "relative_intensity": null, "raman_active": true, "kinetic_energy": "H 100%", "motion": "bends PdH₄ groups"}, {"frequency_cm-1": 784, "symmetry": "Eu (⊥ c)", "relative_intensity": 0, "raman_active": false, "kinetic_energy": "H 99%"}, {"frequency_cm-1": 1554, "symmetry": "A2u (∥ c)", "relative_intensity": 100, "raman_active": false, "kinetic_energy": "H 98%", "motion": "stretches Pd–H antisymmetrically"}, {"frequency_cm-1": 1556, "symmetry": "B1u", "relative_intensity": null, "raman_active": false, "kinetic_energy": "H 98%", "motion": "stretches Pd–H antisymmetrically"}, {"frequency_cm-1": 1581, "symmetry": "Eu (⊥ c)", "relative_intensity": 93, "raman_active": false, "kinetic_energy": "H 98%", "motion": "stretches Pd–H antisymmetrically"}, {"frequency_cm-1": 1899, "symmetry": "Eg", "relative_intensity": null, "raman_active": true, "kinetic_energy": "H 100%", "motion": "stretches Pd–H antisymmetrically"}, {"frequency_cm-1": 1916, "symmetry": "A1g", "relative_intensity": null, "raman_active": true, "kinetic_energy": "H 100%", "motion": "stretches Pd–H symmetrically"}, {"frequency_cm-1": 1918, "symmetry": "B2g", "relative_intensity": null, "raman_active": true, "kinetic_energy": "H 100%", "motion": "stretches Pd–H symmetrically"}]}, "ground_state": {"method": "r²SCAN", "program": "dft", "energy_above_hull_meV_per_atom": 0, "magnetic_order": "none"}, "notes_on_the_results": {"notes": ["The second strongest line, at 695 cm⁻¹, is 93% as strong as the strongest, so a small error could make them change places.", "The Born charges, as means over directions and each element's atoms, are 1.07 for K, −0.42 for Pd and −0.55 for H. A line's dipole needn't follow from the mean Born charges, since their principal values run from −1.07 to −0.06 for Pd and from −1.09 to 0.03 for H."]}, "run_times": {"this_property": ["r²SCAN DFPT Γ-point phonons, permittivity and Born charges with their ground state (18 atoms, 36 k-points, further k-points of its own for the field's response): 24 s on 16 vCPUs (AMD EPYC)."]}}